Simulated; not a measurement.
{"formula": "Cu2ZnSnS4", "space_group": "I-4", "property": "point defect", "of": {"defect": "Sn vacancy"}, "method": {"name": "HSE06 supercell at one k-point, with the atoms held where r²SCAN left them after a search in PBEsol, and corrected for its size", "program": "VASP 6.6.1, with our DFT code for the band gap and the permittivities, and pydefect 0.10.1 for the correction", "known_error": "This sort of defect wasn't checked systematically, but donors' levels deeper than 0.1 eV were 0.3 eV from measured ones on average, and anion vacancies' 0.5 eV."}, "notes": ["Charges from +2 to −4 were calculated, in a supercell of 48 atoms whose images lie 10.1 Å apart. There, at one mean-value k-point, away from Γ, VASP relaxed 45 defect structures with PBEsol, and then, with r²SCAN, the best at each charge that the defect held. A relaxation stops, often at its first step in the second functional, once it is predicted to gain under 4 meV more in the first or 8 meV in the second, and that gain is counted. One that runs out of steps may have up to 50 meV left. The size correction (after Kumagai and Oba) uses a static permittivity of 10.8 to 11.3 by axis, from our DFT code's perturbation theory with r²SCAN. That functional gives this crystal a direct gap of only 0.48 eV, so the permittivity is a rough one, from a coarse k-mesh that avoids the points of high symmetry.", "VASP then ran HSE06 on six of the defect's structures and on the perfect cell, with the atoms held. Those are the states that were stable in r²SCAN or might become so, and the hybrid hasn't tested any other charge. The valence-band top is the perfect cell's highest level, moved by r²SCAN's step from its k-point to the true top, and the gap of 1.3 eV is HSE06's by our DFT code. These values leave out spin–orbit coupling, which hardly changes the ground state's gap.", "Each charge's spin was chosen at a k-point that splits degenerate levels, and in PBEsol unless another came close there, so a higher one may be the true one. Only the nearest neighbours are listed, so longer bonds may be left out.", "The remaining notes are on the crystal's structure and ground state.", "r²SCAN puts Cu's and Ag's filled d levels too high, so such a compound's gap is typically 0.6 to 1.1 eV too narrow, and can close."], "caution": "Some of these results are doubtful; see the notes after them.", "structure": {"cell": {"a": 5.414, "c": 10.823}, "sites": [["Cu", "2a", 0, 0, 0], ["Cu", "2c", 0, 0.5, 0.25], ["Zn", "2b", 0, 0, 0.5], ["Sn", "2d", 0, 0.5, 0.75], ["S", "8g", 0.2422, 0.2642, 0.3791]], "relaxed_in": "r²SCAN", "starting_structure": "a measured one from the Crystallography Open Database"}, "values": {"host_band_gap_eV": 1.31, "stable_charges": null, "transition_levels": [{"charges": "+1/-1", "above_valence_band_eV": null, "below_conduction_band_eV": null}, {"charges": "-1/-2", "above_valence_band_eV": 1.04, "below_conduction_band_eV": 0.27}]}, "ground_state": {"method": "r²SCAN", "program": "our DFT code", "energy_above_hull_meV_per_atom": 2, "magnetic_order": "none"}, "notes_on_the_results": {"notes": ["The study in r²SCAN has these doubts. The closed shell at a charge of 0 came out unstable beside a stable open one, from whose structure it wasn't started. So a lower form or spin of it may have been missed, and its energy and levels aren't settled. That charge may be the lowest in mid-gap, so the energy there isn't settled. With the Fermi level at the conduction-band bottom, Zn on Sn's site and a distant vacancy of Zn together cost 2.1 eV less, so there this vacancy may turn into such a pair. The hybrid ran only on its structures, so a level beside a charge of 0 isn't settled here either.", "As the Fermi level rises through the gap, the defect's charge seems to go from +1 to −1, then −2. (+1/−1) isn't settled, and came out 0.72 eV above the valence-band top and 0.59 eV below the conduction-band bottom. It takes more than one electron at once, but there the charge 0 lies 0.09 eV higher, so near that a negative U isn't shown. (−1/−2) lies 1.04 eV above the valence-band top and 0.27 eV below the conduction-band bottom.", "Counting from the valence-band top, the study from r²SCAN's energies, in the same gap, has (+2/+1) at 0.17 eV; (+1/−2) at 0.56 eV. Not all of that study's levels are settled.", "At a charge of −2, with two unpaired electrons and 55% of the atoms' spin on three S and three Cu, its 4 nearest S (at first 2.44 Å away) move about 0.1 Å inwards. At a charge of −1, with one unpaired electron and 67% of the atoms' spin on one S and two Cu, its 4 nearest S (at first 2.44 Å away) move by up to 0.7 Å inwards, and two S have formed a bond of 2.17 Å. At a charge of +1, with one unpaired electron and 44% of the atoms' spin on one S, one S atom nearby moves 2.4 Å, into the empty site, and then has 2 S at 2.12 Å.", "At a charge of −2 or above, the vacancy's holes can bond the anions around it in many ways. So further starting structures brought those anions together, or moved one towards the empty site. The most promising new structures, if any, were also relaxed in r²SCAN, and count where it finds them clearly lower. A still lower one isn't ruled out. That near the conduction-band bottom, and at so high a charge, (−1/−2) may not lie in the gap at all, given the error of the correction for the cell's size."]}, "run_times": {"this_property": ["Our DFT code, HSE06 single point with band energies (8 atoms, 5×5×5 k-mesh, bands at 1 k-point): 61 s on 16 vCPUs (AMD EPYC).", "Our DFT code, r²SCAN single point with band energies (8 atoms, 128 k-points, bands at 4 k-points): 10 s on 4 vCPUs (AMD EPYC).", "Our DFT code, r²SCAN DFPT permittivity and Born charges with their ground state (8 atoms, 4×4×4 k-mesh): 4.4 min on 4 vCPUs (AMD EPYC).", "Our DFT code, r²SCAN DFPT Γ-point phonons with their ground state (8 atoms, 4×4×4 k-mesh): 4.3 min on 16 vCPUs (AMD EPYC).", "pydefect, finite-size charge corrections, 52 runs: 2 to 4 s each on 4 vCPUs, summing to 2.0 min.", "Its runs, timed or not, include those on the perfect crystal, and the semilocal search for the defect's structures."]}}